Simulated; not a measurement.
{"material": "amorphous SiO₂/largely crystalline HfO₂ with an oxide layer of 50% Pb and 50% Sr", "family": "dipole layers between amorphous silica and largely crystalline hafnia", "design": {"dopant": "Sr", "codopant": "Pb", "share": 50}, "added_cations_1e14_per_cm2": {"Pb": 3.63, "Sr": 3.63}, "method": "Learned potentials made this structure. NEP89 quenched the two films, and PET-MAD relaxed them, and then, with every mass set to 25 u, melted the middle of the stack at 5000 K, held it at 3200 K for 4.5 ps, cooled it to 1400 K in 9 ps and then to 100 K, and relaxed it. r²SCAN at 500 eV (PAW, Γ point, dipole correction) then relaxed it for up to 12 steps, towards 0.12 eV/Å. Atoms tagged 0 stayed where the potentials put them, and those tagged 2 moved as one body. The undoped stacks' and crystalline oxides' values were calculated beforehand in the DFT code, with the same PAW files. A threshold shift is the vacuum step of a blank, which is the same stack with a layer of HfO₂, less this stack's.", "check_against_measurements": "This method missed its check: for six elements, differences between mean shifts were 0.32 V off, where 0.25 was allowed and predicting no change gives 0.44. That supports a large change's direction, and not its size. The other quantities are unchecked. No measured shift was compared for Pb. Measured with Sr alone, in other stacks: the most negative of five caps of unknown dose (Kirsch et al., Applied Physics Letters, 2008), whose shifts were 0.25 to 0.6 V in size (Sivasubramani et al., VLSI Symposium 2007).", "limits": "There is no silicon channel, gate metal or fixed charge, and the layer was put at the interface by hand. The potentials have no explicit long-range electrostatics. PET-MAD's energies favour large dipoles more than r²SCAN's do, so it probably exaggerates differences between layers. The slab's free faces can set its gap. The melt's height is fixed by an assumed volume for each oxide, which the added thickness mostly repeats.", "note": "This is one small glass. Its step scatters from glass to glass by 0.6 to 1.2 V, depending on the layer, so only the mean of many is a prediction. A state's shares are as the DFT code divides it among the atoms, and another division would give other shares.", "zero_of_the_shifts": "The blank only adds HfO₂ to HfO₂, which should shift nothing, yet its vacuum step lies 0.26 ± 0.05 V from that of the stack with no layer, for an unknown cause. So the zero of these shifts is unsure by about that much, and those from the blank were mostly more negative than the measured ones.", "threshold_shift_of_all_cells_V": {"mean": -1.064, "standard_error": 0.081, "cells": 126, "mean_from_the_stack_with_no_layer": -0.791}, "r2SCAN": {"vacuum_step_hafnia_less_silica_eV": -2.619, "slab_gap_eV": 2.716, "highest_filled_state_shares": {"O": 0.95, "Si": 0.03, "Hf": 0.0, "Pb": 0.0, "Sr": 0.02}, "lowest_empty_state_shares": {"O": 0.38, "Si": 0.01, "Hf": 0.19, "Pb": 0.41, "Sr": 0.01}, "threshold_shift_V": 0.975, "largest_force_left_eV_per_angstrom": 0.108, "dopants": {"Pb": {"effective_coordination_number": 3.76, "oxygen_bond_angstrom": 2.374, "share_of_its_oxygens_on_Si": 0.56, "share_of_its_oxygens_on_Hf": 0.56}, "Sr": {"effective_coordination_number": 4.5, "oxygen_bond_angstrom": 2.529, "share_of_its_oxygens_on_Si": 0.4, "share_of_its_oxygens_on_Hf": 0.75}}, "Si_O_Si_bridges": 43, "oxygens_on_one_Si": 11, "O_O_bonds": 0}, "structure_from_the_learned_potentials": {"cell_angstrom": [10.5, 10.5, 29.0], "elements": "O Si Si O O Si Si O O Si O O Si O O O O O Si O O O O O O O O O Si O O Si O O O Si Si O O O Si O O O Si O O Si O O Si Si Si O Si O O O O Si O O Si Si Si O Si Si O O O O O O Hf O Hf Hf O O O O Hf Hf O Hf O O O O O O Hf Hf O O Hf Hf O O Hf O O Hf Hf O O O O Hf Hf O O Hf O O Hf O O O O O Hf O O Hf O Hf O Hf O O O O Hf O O O Hf O O O O Hf Pb O Pb O Sr O O Sr Sr O Pb O O Pb Sr O", "tags": "0111010000010110100011110101010100000000111101111010001110010101110110011122112221212211122212112211221222211112112111221212121112222212112211211111111111111111", "positions_angstrom": [[0.079, 10.281, 7.443], [8.341, 2.964, 11.076], [7.2, 5.697, 10.494], [9.852, 2.886, 11.624], [1.404, 2.57, 7.239], [6.867, 3.386, 8.822], [5.028, 10.358, 6.807], [2.867, 2.865, 5.129], [10.083, 4.404, 7.462], [9.795, 4.608, 5.851], [2.537, 8.238, 8.211], [8.292, 2.94, 9.463], [1.362, 2.436, 5.617], [9.284, 9.18, 11.326], [5.144, 0.232, 10.909], [9.0, 10.304, 5.284], [8.343, 6.864, 10.37], [5.268, 10.115, 8.386], [1.043, 3.939, 8.039], [8.203, 4.44, 5.5], [8.712, 9.056, 8.762], [5.862, 6.261, 11.162], [1.214, 1.095, 11.082], [1.137, 6.662, 9.933], [4.459, 1.349, 6.504], [0.856, 9.246, 9.731], [0.972, 0.906, 5.227], [4.335, 8.215, 10.262], [0.024, 10.211, 5.805], [2.26, 8.311, 14.175], [4.045, 9.175, 6.274], [5.679, 1.77, 11.074], [6.815, 3.069, 7.283], [0.403, 8.743, 5.284], [2.076, 5.134, 7.644], [9.358, 0.05, 8.495], [3.682, 5.298, 7.866], [0.218, 3.483, 5.09], [10.279, 6.094, 5.401], [7.656, 1.917, 5.164], [4.305, 6.607, 10.677], [0.134, 9.431, 17.595], [7.916, 4.546, 11.446], [0.945, 3.516, 9.612], [0.621, 7.326, 6.024], [4.0, 5.57, 9.44], [7.248, 1.908, 11.641], [5.33, 9.466, 9.895], [6.756, 8.901, 10.378], [2.228, 7.192, 5.814], [0.745, 8.573, 13.565], [4.264, 2.882, 5.975], [7.805, 0.562, 6.029], [8.265, 0.832, 7.574], [0.196, 10.151, 10.892], [5.713, 2.58, 9.646], [6.81, 4.996, 9.085], [6.435, 10.212, 6.025], [4.238, 3.925, 7.232], [10.097, 6.152, 16.708], [4.31, 6.599, 7.112], [1.734, 3.565, 12.087], [3.308, 7.849, 6.822], [0.904, 2.666, 11.018], [1.128, 7.856, 8.914], [9.691, 0.693, 9.913], [7.058, 3.302, 5.712], [8.305, 8.527, 10.225], [3.43, 6.241, 11.97], [5.545, 3.432, 5.095], [0.199, 7.421, 7.609], [0.902, 9.639, 12.369], [6.82, 7.227, 20.094], [9.766, 3.38, 20.178], [4.203, 3.826, 22.384], [0.321, 3.828, 23.858], [10.468, 9.198, 19.561], [6.513, 9.306, 19.911], [5.618, 5.58, 21.901], [3.089, 5.575, 22.096], [2.763, 0.324, 23.906], [0.13, 9.368, 14.861], [6.866, 2.075, 23.484], [8.382, 6.911, 18.756], [8.34, 5.576, 22.096], [6.867, 9.074, 23.484], [2.8, 10.116, 17.84], [8.842, 7.184, 16.72], [4.256, 5.851, 18.052], [8.012, 7.324, 23.908], [5.572, 3.828, 23.856], [5.616, 2.078, 21.899], [4.885, 2.152, 19.591], [1.618, 9.073, 23.486], [9.554, 0.582, 20.156], [6.568, 3.516, 19.3], [1.617, 5.574, 23.486], [4.204, 7.326, 22.385], [5.176, 8.897, 18.515], [2.605, 0.276, 15.487], [1.617, 2.075, 23.484], [0.322, 0.328, 23.857], [1.757, 2.872, 15.935], [9.455, 3.826, 22.384], [9.454, 7.327, 22.384], [0.321, 7.33, 23.86], [0.367, 2.079, 21.9], [0.605, 1.792, 17.955], [8.184, 8.978, 18.749], [5.205, 7.5, 17.074], [5.386, 5.694, 19.68], [3.09, 9.074, 22.096], [2.76, 2.282, 19.208], [2.711, 1.592, 17.176], [8.013, 0.324, 23.907], [0.97, 6.98, 16.394], [10.236, 2.91, 16.469], [4.286, 3.997, 20.303], [2.762, 7.322, 23.909], [3.089, 2.077, 22.095], [4.092, 7.283, 20.312], [8.339, 9.076, 22.096], [1.715, 9.038, 16.352], [2.763, 3.825, 23.91], [1.586, 10.452, 20.127], [9.453, 0.326, 22.383], [4.368, 0.237, 20.302], [8.243, 2.258, 19.494], [6.767, 0.834, 19.595], [4.202, 0.326, 22.383], [5.571, 0.33, 23.857], [0.368, 5.58, 21.902], [8.34, 2.077, 22.094], [5.571, 7.329, 23.859], [3.195, 9.154, 19.572], [0.368, 9.079, 21.9], [10.044, 4.839, 15.751], [10.036, 5.626, 18.261], [6.868, 5.574, 23.486], [5.618, 9.079, 21.901], [9.658, 7.428, 20.267], [6.729, 5.942, 17.956], [8.013, 3.824, 23.908], [0.946, 1.803, 19.921], [1.106, 1.295, 13.961], [0.196, 7.069, 13.365], [3.774, 4.136, 12.936], [6.187, 8.414, 15.645], [4.408, 9.327, 14.258], [1.619, 8.002, 19.297], [4.684, 2.127, 17.552], [8.595, 9.564, 16.207], [1.644, 5.709, 19.724], [3.505, 7.982, 16.302], [1.91, 6.066, 14.593], [8.466, 2.621, 17.571], [4.682, 2.373, 12.139], [6.459, 3.785, 16.966], [10.499, 5.616, 11.481], [9.697, 1.627, 15.19]]}, "structure_after_r2SCAN": {"cell_angstrom": [10.5, 10.5, 29.0], "elements": "O Si Si O O Si Si O O Si O O Si O O O O O Si O O O O O O O O O Si O O Si O O O Si Si O O O Si O O O Si O O Si O O Si Si Si O Si O O O O Si O O Si Si Si O Si Si O O O O O O Hf O Hf Hf O O O O Hf Hf O Hf O O O O O O Hf Hf O O Hf Hf O O Hf O O Hf Hf O O O O Hf Hf O O Hf O O Hf O O O O O Hf O O Hf O Hf O Hf O O O O Hf O O O Hf O O O O Hf Pb O Pb O Sr O O Sr Sr O Pb O O Pb Sr O", "tags": "0111010000010110100011110101010100000000111101111010001110010101110110011122112221212211122212112211221222211112112111221212121112222212112211211111111111111111", "positions_angstrom": [[0.079, 10.281, 7.443], [8.332, 3.021, 11.095], [7.203, 5.725, 10.505], [9.841, 2.931, 11.646], [1.404, 2.57, 7.239], [6.856, 3.424, 8.827], [5.028, 10.358, 6.807], [2.867, 2.865, 5.129], [10.083, 4.404, 7.462], [9.795, 4.608, 5.851], [2.537, 8.238, 8.211], [8.263, 2.955, 9.487], [1.362, 2.436, 5.617], [9.347, 9.171, 11.318], [5.147, 0.292, 10.912], [9.0, 10.304, 5.284], [8.335, 6.898, 10.426], [5.268, 10.115, 8.386], [1.043, 3.939, 8.039], [8.203, 4.44, 5.5], [8.729, 9.052, 8.768], [5.845, 6.266, 11.166], [1.239, 1.222, 10.961], [1.103, 6.718, 9.959], [4.459, 1.349, 6.504], [0.902, 9.299, 9.733], [0.972, 0.906, 5.227], [4.367, 8.241, 10.243], [0.024, 10.211, 5.805], [2.744, 9.102, 14.061], [4.045, 9.175, 6.274], [5.68, 1.827, 11.135], [6.815, 3.069, 7.283], [0.403, 8.743, 5.284], [2.076, 5.134, 7.644], [9.358, 0.05, 8.495], [3.682, 5.298, 7.866], [0.218, 3.483, 5.09], [10.279, 6.094, 5.401], [7.656, 1.917, 5.164], [4.304, 6.639, 10.658], [0.496, 10.416, 17.59], [7.878, 4.577, 11.482], [0.926, 3.605, 9.605], [0.621, 7.326, 6.024], [3.998, 5.578, 9.442], [7.257, 1.941, 11.687], [5.35, 9.506, 9.901], [6.786, 8.98, 10.405], [2.228, 7.192, 5.814], [1.146, 9.034, 13.659], [4.264, 2.882, 5.975], [7.805, 0.562, 6.029], [8.265, 0.832, 7.574], [0.223, 10.236, 10.855], [5.689, 2.686, 9.734], [6.836, 5.039, 9.078], [6.435, 10.212, 6.025], [4.238, 3.925, 7.232], [10.498, 7.04, 16.737], [4.31, 6.599, 7.112], [1.699, 3.686, 12.061], [3.308, 7.849, 6.822], [0.871, 2.772, 10.983], [1.119, 7.888, 8.911], [9.663, 0.711, 9.913], [7.058, 3.302, 5.712], [8.326, 8.549, 10.242], [3.39, 6.286, 11.935], [5.545, 3.432, 5.095], [0.199, 7.421, 7.609], [0.847, 9.925, 12.381], [7.234, 8.27, 20.109], [10.123, 4.417, 20.179], [4.582, 4.911, 22.399], [0.7, 4.914, 23.873], [10.851, 10.264, 19.558], [6.916, 10.335, 19.912], [5.997, 6.666, 21.916], [3.467, 6.661, 22.111], [3.142, 1.41, 23.921], [0.553, 9.942, 14.917], [7.245, 3.16, 23.499], [8.787, 7.959, 18.734], [8.719, 6.662, 22.111], [7.246, 10.16, 23.499], [3.183, 11.098, 17.856], [9.277, 8.12, 16.689], [4.601, 6.927, 18.128], [8.391, 8.41, 23.923], [5.95, 4.914, 23.871], [5.994, 3.164, 21.914], [5.228, 3.211, 19.572], [1.996, 10.159, 23.5], [9.922, 1.635, 20.171], [6.937, 4.577, 19.283], [1.996, 6.66, 23.501], [4.583, 8.412, 22.4], [5.55, 9.95, 18.537], [2.858, 1.134, 15.509], [1.996, 3.16, 23.499], [0.7, 1.414, 23.872], [2.094, 3.759, 15.872], [9.833, 4.911, 22.399], [9.832, 8.413, 22.399], [0.7, 8.416, 23.875], [0.745, 3.165, 21.915], [0.989, 2.748, 17.956], [8.531, 10.018, 18.692], [5.623, 8.57, 17.082], [5.778, 6.749, 19.69], [3.468, 10.16, 22.111], [3.116, 3.35, 19.192], [3.056, 2.547, 17.165], [8.392, 1.41, 23.922], [1.449, 7.755, 16.465], [10.604, 3.721, 16.406], [4.664, 5.068, 20.316], [3.141, 8.408, 23.924], [3.468, 3.163, 22.11], [4.481, 8.37, 20.343], [8.718, 10.162, 22.111], [2.093, 9.894, 16.447], [3.142, 4.91, 23.924], [1.954, 11.518, 20.131], [9.832, 1.412, 22.398], [4.704, 1.332, 20.318], [8.596, 3.29, 19.518], [7.118, 1.877, 19.645], [4.581, 1.412, 22.398], [5.95, 1.416, 23.872], [0.747, 6.666, 21.916], [8.718, 3.162, 22.109], [5.949, 8.414, 23.874], [3.583, 10.216, 19.618], [0.746, 10.164, 21.915], [10.295, 5.662, 15.9], [10.416, 6.668, 18.342], [7.247, 6.66, 23.5], [5.997, 10.164, 21.916], [10.012, 8.541, 20.279], [7.091, 7.03, 17.935], [8.392, 4.91, 23.923], [1.314, 2.868, 19.931], [1.211, 1.69, 13.89], [0.809, 7.462, 13.637], [3.67, 4.24, 12.936], [6.541, 9.552, 15.678], [4.738, 10.49, 14.154], [2.012, 9.068, 19.273], [5.036, 3.115, 17.542], [8.949, 10.496, 16.123], [2.142, 6.765, 19.634], [3.89, 8.897, 16.31], [2.785, 6.929, 14.812], [8.837, 3.538, 17.585], [4.75, 2.331, 12.342], [6.911, 4.791, 16.97], [10.689, 5.96, 11.787], [9.997, 2.342, 15.223]]}, "run_times": ["melt and quench of 2 cells with the learned potential PET-MAD, 64 runs (160 atoms): 3,573 to 6,079 s each on 4 vCPUs (AMD EPYC, Intel Xeon).", "r²SCAN relaxation, 128 runs (160 atoms): 104 to 586 s each on 16 vCPUs (AMD EPYC, Intel Xeon).", "HSE06 single point, 4 runs (160 atoms): 405 to 635 s each on 16 vCPUs (AMD EPYC)."]}